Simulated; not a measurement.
{"formula": "LiYbBi", "space_group": "P6_3mc", "property": "band gap", "method": {"name": "HSE06, without phonons or spin–orbit coupling, but for the values that name the coupling", "program": "dft", "known_error": "In our tests on two compounds of divalent ytterbium, HSE06's gap without spin–orbit coupling was 0.3 and 0.85 eV narrower than the measured one."}, "notes": ["The change that spin–orbit coupling makes to the gap is from HSE06 made self-consistent with it.", "HSE06 puts ytterbium's filled 4f levels too high, so a gap that starts from them is too narrow, and far too narrow with the coupling.", "The remaining notes are on the crystal's structure and ground state.", "A real form can lie above another if it is made at high pressure or temperature. DFT can also misrank two forms, as r²SCAN puts rutile above anatase, and hcp Co above bcc.", "r²SCAN binds trivalent Yb too weakly, by about 0.6 eV for each Yb atom beyond its usual error, and divalent YbCl₂ by 0.4, in our tests against measurement."], "caution": "Some of these results are doubtful; see the notes after them.", "structure": {"cell": {"a": 9.509, "c": 7.526}, "sites": [["Li", "2b", "1/3", "2/3", 0], ["Li", "6c", 0.1667, 0.8333, 0.349], ["Yb", "2a", 0, 0, 0.1502], ["Yb", "6c", 0.4841, 0.5159, 0.6609], ["Bi", "2b", "1/3", "2/3", 0.3926], ["Bi", "6c", 0.1667, 0.8333, 0.9259]], "relaxed_in": "r²SCAN+rVV10", "starting_structure": "a calculated one from the Materials Project"}, "values": {"band_gap_eV": 0.26, "gap_type": "direct", "valence_top_at": "Γ", "conduction_bottom_at": "Γ", "least_direct_gap_eV": 0.26, "band_gap_with_spin_orbit_eV": 0.0}, "ground_state": {"method": "r²SCAN+rVV10", "program": "dft", "energy_above_hull_meV_per_atom": 9, "band_gap_eV": 0.0, "band_gap_with_spin_orbit_eV": 0.0, "magnetic_order": "none"}, "notes_on_the_results": {"notes": ["With the coupling, any gap is under 0.05 eV.", "The remaining notes are on the crystal's structure and ground state.", "The crystal lies 9 meV per atom above another structure of this formula, one from the Materials Project in space group Pnma.", "r²SCAN puts ytterbium's filled 4f states too high, which often closes a gap. In that functional the crystal's electrons nearly fill whole bands, so the real one may well be a semiconductor.", "Spin–orbit coupling takes the ground state's density of states at the Fermi level from 0.23 to 3.82 per eV per atom. So large a change may come from a sharp peak, and is then unreliable."]}, "run_times": {"this_property": ["HSE06 single point with band energies, 6 runs (24 atoms): from 4.5 min (3×3×3 k-mesh, bands at 3 k-points) to 8.5 min (3×3×3 k-mesh, bands at 8 k-points) on 32 vCPUs (Intel Xeon), summing to 38 min.", "HSE06 single point with band energies, 3 runs (24 atoms, 12 k-points): from 3.9 min to 5.8 min (both of those: bands at 3 k-points) on 16 vCPUs, summing to 15 min.", "HSE06+SOC single point with band energies (24 atoms, 3×3×3 k-mesh, bands at 3 k-points): 45 min on 16 vCPUs (Intel Xeon).", "Together these used 36 vCPU-hours."]}}